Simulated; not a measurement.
{"formula": "CrSbO4", "space_group": "Cmmm", "property": "effective masses", "method": {"name": "r²SCAN+U without spin–orbit coupling or phonons, as the bare bands' conductivity masses, averaged over each edge's carriers at 300 K", "program": "The DFT code and BoltzTraP2 26.3.1"}, "notes": ["A carrier's mass is the harmonic mean over directions.", "The distance to the next band is the least at one k-point, among the states within 0.1 eV of the edge.", "The masses are averaged over magnetic domains.", "The moments are held in their order, which a real crystal may have lost at 300 K. Another order, even of nearly the same energy, can halve or double a heavy mass.", "These masses can depend strongly on the U, and with the same U two codes differed by a quarter in one of our tests. Real carriers in such a crystal may hop as small polarons, which are left out.", "The remaining notes are on the crystal's structure and ground state.", "In our tests on oxides, the gap in r²SCAN with a U missed measured ones by 0.5 eV on average, and was about as often too wide as too narrow.", "r²SCAN+U can choose the wrong magnetic order, or give one to a crystal that really has none."], "caution": "Some of these results are doubtful; see the notes after them.", "structure": {"cell": {"a": 6.391, "b": 6.563, "c": 3.09}, "sites": [["Cr", "2a", 0, 0, 0], ["Sb", "2c", 0.5, 0, 0.5], ["O", "4h", 0.1948, 0, 0.5], ["O", "4i", 0, 0.3049, 0]], "relaxed_in": "r²SCAN+U (U = 1 eV on Cr)", "starting_structure": "a calculated one from the Materials Project"}, "values": {"electron_mass_mₑ": 0.59, "electron_masses_by_direction_mₑ": {"along a": 0.56, "along b": 0.6, "along c": 0.63}, "electron_density_of_states_mass_mₑ": 0.58, "effective_density_of_conduction_states_at_300_K_per_cm3": 1.1e+19, "distance_to_the_next_conduction_band_of_its_spin_eV": 1.54, "hole_mass_mₑ": 3.4, "hole_masses_by_direction_mₑ": {"along c": 2.1, "along b": 4.8, "along a": 5.0}, "hole_density_of_states_mass_mₑ": 4.8, "effective_density_of_valence_states_at_300_K_per_cm3": 2.6e+20, "distance_to_the_next_valence_band_of_its_spin_eV": 0.74}, "ground_state": {"method": "r²SCAN+U", "program": "dft", "energy_above_hull_meV_per_atom": 10, "magnetic_order": "antiferromagnetic"}, "notes_on_the_results": {"notes": ["The gap of these bands, 1.63 eV, is well under HSE06's, 2.98, but HSE06 can overstate the gaps of such compounds, so either may be the nearer.", "The magnetic cell is twice as large as the crystal's primitive cell. That folds the bands, so the next band can be the same one, brought from another wavevector.", "The remaining notes are on the crystal's structure and ground state.", "The crystal lies 10 meV per atom above another structure of this formula, one built by analogy with a form of VSbO₄, in space group I4_1md."], "on_the_method": {"known_error": "We have no test on magnets or on bands as narrow as its holes', whose masses depend strongly on the functional and the U, and whose real carriers often hop as small polarons."}}, "run_times": {"this_property": ["r²SCAN+U single point with band energies, 5 runs (12 atoms, 288 k-points, spin-polarised): from 12 s (bands at 121 k-points) to 27 s (bands at 320 k-points) on 16 vCPUs (AMD EPYC), summing to 81 s.", "BoltzTraP2, band interpolation and Boltzmann transport (12 atoms, 4 bands, 552 irreducible k-points): 9 s on 4 vCPUs (AMD EPYC).", "Together these used 22 vCPU-minutes."]}}